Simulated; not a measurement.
{"material": "amorphous Ga₈Se₆₂S₃₀", "nominal_atomic_percent": {"Ga": 8.0, "S": 30.0, "Se": 62.0}, "how_its_cells_were_made": "A learned potential (a NEP) cooled 6 melts of about 100 atoms (starting temperature 1200 K) at 0.7 K/ps, under 0.3 GPa, and another, PET-MAD, annealed them. VASP, in r²SCAN+rVV10 without spin, then relaxed each glass's atoms and volume at 0 K. The melts were cooled under a load, which was chosen to bring six trial glasses near their measured densities. So fast a quench leaves more disorder than a real glass has, and the composition may really crystallise or unmix.", "cell": "Number 4 of 6. One cell's values scatter about the glass's.", "atoms_in_the_cell": {"Ga": 8, "S": 30, "Se": 62}, "structure": {"method": "A learned potential's quench, last relaxed in r²SCAN+rVV10 by our DFT code.", "cubic_cell_side_angstrom": 14.243, "positions_angstrom": {"Ga": [[3.72, 11.41, 10.81], [6.73, 10.39, 2.11], [3.39, 6.39, 11.99], [4.84, 7.59, 0.46], [8.26, 7.56, 0.99], [4.74, 7.72, 4.15], [10.77, 5.9, 3.16], [9.88, 9.66, 3.67]], "S": [[12.92, 6.61, 3.02], [1.55, 5.99, 10.64], [5.01, 4.74, 11.67], [8.89, 6.29, 13.43], [7.49, 14.03, 9.42], [3.46, 9.25, 7.51], [5.76, 4.43, 7.55], [0.52, 11.3, 0.1], [0.17, 13.21, 5.67], [4.8, 9.13, 2.27], [11.33, 11.02, 6.38], [11.42, 10.56, 2.21], [6.31, 6.13, 4.55], [3.25, 13.42, 9.84], [6.59, 1.74, 5.99], [5.87, 12.8, 6.68], [5.67, 8.67, 12.8], [1.94, 10.07, 10.37], [10.63, 5.17, 5.31], [1.43, 8.64, 3.63], [10.93, 9.12, 5.64], [7.96, 9.7, 0.4], [7.02, 12.53, 10.73], [4.47, 8.21, 11.19], [9.18, 7.55, 3.1], [5.79, 1.66, 2.38], [3.15, 3.66, 2.17], [11.02, 0.03, 1.99], [11.5, 1.45, 5.21], [9.3, 1.14, 12.41]], "Se": [[9.98, 1.88, 6.72], [2.08, 1.99, 6.1], [3.66, 11.24, 4.33], [12.15, 13.78, 10.68], [10.29, 12.45, 10.62], [13.42, 2.14, 8.51], [5.76, 12.56, 1.04], [12.72, 4.74, 5.86], [12.94, 6.14, 7.73], [2.58, 6.78, 3.6], [0.91, 4.06, 11.33], [6.55, 6.33, 6.75], [3.11, 2.11, 11.25], [5.25, 13.75, 2.92], [0.3, 8.58, 5.54], [8.11, 6.05, 10.11], [0.3, 11.54, 10.7], [1.74, 0.06, 11.16], [6.58, 1.66, 10.13], [7.84, 10.86, 4.13], [3.7, 1.95, 13.43], [9.18, 9.31, 11.53], [8.95, 13.86, 1.23], [0.1, 12.2, 3.68], [8.58, 2.64, 11.06], [12.3, 0.13, 8.33], [3.65, 4.73, 8.08], [7.87, 8.36, 9.84], [5.07, 9.39, 5.94], [12.84, 10.84, 7.91], [13.95, 1.96, 13.52], [9.72, 4.18, 1.88], [0.86, 0.58, 0.74], [1.95, 7.75, 7.03], [1.45, 1.5, 8.27], [11.62, 4.97, 9.29], [11.06, 10.16, 10.42], [2.42, 4.35, 6.12], [11.42, 9.04, 0.66], [7.16, 13.93, 5.28], [0.27, 1.42, 2.86], [11.59, 3.45, 0.72], [2.25, 12.55, 2.79], [2.44, 10.26, 14.07], [0.93, 4.04, 13.71], [11.31, 4.12, 12.68], [4.57, 2.88, 3.73], [13.22, 7.55, 1.08], [9.44, 5.29, 8.38], [13.46, 10.67, 12.66], [5.78, 11.02, 9.66], [0.79, 11.73, 7.13], [3.79, 11.95, 13.22], [1.03, 3.64, 2.77], [2.66, 6.7, 14.21], [11.03, 13.79, 4.12], [8.2, 1.5, 0.14], [3.79, 12.93, 6.03], [6.4, 6.0, 1.25], [5.23, 3.87, 13.63], [10.98, 6.44, 12.76], [8.32, 2.98, 5.4]]}}, "density": {"method": "The volume that VASP's r²SCAN+rVV10 gave after the learned potential's quench.", "known_error": "It was about 4% under the measured density in 32 chalcogenide glasses and films.", "g_per_cm3": 3.69}, "thermal_conductivity": {"method": "Calculated by the harmonic theory of Allen and Feldman, in r²SCAN+rVV10 without spin, by our plane-wave PAW DFT code. That relaxed the cell's atoms again at its volume, to 0.003 eV/Å, and found its force constants by perturbation theory, at 420 eV and Γ. They were interpolated to 4×4×4 wavevectors. The long-ranged forces of the Born charges are left out in this cell, where the filled and empty levels at that k-point, which may be a defect's, lie within 0.5 eV, and the levels there are smeared by 0.05 eV. A mode's diffusivity sums its couplings to the others by the heat flux, and we gave that sum's delta function a Gaussian's standard deviation of 0.41 meV, which is four spacings of the lower half of the modes. The modes have Bose–Einstein statistics, and the structure is frozen at every temperature. Anharmonicity, the long free paths of sound waves, any electrons' heat and a film's interfaces are left out.", "known_error": "It usually reads low, and it failed its check on changes. For about 35 chalcogenide glasses and films at room temperature, it gave a median of about 0.75 of the measured value, and 0.6 to 1.15 for eight in ten. Most bulk selenides read about 0.7, as did Ge₂Sb₂Te₅, the best-measured film, while one laboratory's films and two Te-rich glasses mostly read high. It followed the changes among bulk Ge–Ga–Se glasses, but among like tellurides it did worse than assuming none. Other temperatures are unchecked, and many such glasses soften or crystallise below 600 K.", "cautions": ["Some of these results are doubtful; see the notes after them."], "at_300_k_w_per_m_k": 0.136, "along_x_y_and_z_at_300_k_w_per_m_k": [0.141, 0.145, 0.123], "by_temperature_w_per_m_k": {"100 K": 0.126, "150 K": 0.132, "200 K": 0.134, "250 K": 0.135, "300 K": 0.136, "400 K": 0.137, "500 K": 0.137, "600 K": 0.137}, "notes_on_the_results": {"cautions": ["In this cell, some interpolated modes away from Γ are imaginary, and are left out."]}}, "run_times": ["r²SCAN+rVV10 relaxation, perturbation theory and Allen–Feldman sums in our DFT code (100 atoms): 2,597 s on 16 vCPUs (AMD EPYC)."]}